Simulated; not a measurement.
{"formula": "(NO2)TaF6", "space_group": "Cmmm", "property": "refractive index and optical absorption", "method": {"name": "r²SCAN+rVV10 by independent particles, moved to HSE06's gap, without excitons, local fields, phonons or spin–orbit coupling", "program": "dft", "known_error": "In our tests on three crystals of molecules or rare-gas atoms the refractive index was 6 to 9% too high, partly because their relaxed cells are denser than the measured ones."}, "notes": ["The onsets rest on HSE06's gap, which is too narrow in such crystals, and leave out excitons, which lower a real edge and so take back much of that error, or reverse it. In our two tests, that gap lay 0.3 and 0.4 eV above the measured edge of absorption.", "Coordinates of k are in the reciprocal axes of the conventional cell.", "The remaining notes are on the crystal's structure and ground state.", "In a wide-gap oxide of Ti, V, Nb, Ta, Mo or W, the gap in r²SCAN+rVV10 is typically 0 to 15% below the measured edge of absorption, by our tests."], "structure": {"cell": {"a": 6.783, "b": 6.893, "c": 5.568}, "sites": [["Ta", "2a", 0, 0, 0], ["N", "2c", 0.5, 0, 0.5], ["O", "4j", 0, 0.3384, 0.5], ["F", "4i", 0, 0.2753, 0], ["F", "8o", 0.1959, 0, 0.2462]], "relaxed_in": "r²SCAN+rVV10", "starting_structure": "a calculated one, made by putting other elements into a structure from the Materials Project or the Crystallography Open Database and relaxing it with the learned potential PET-OMat"}, "values": {"refractive_index_at_long_wavelengths": 1.56, "electronic_permittivity": 2.44, "refractive_index_at_589_nm": 1.58, "refractive_index_at_589_nm_by_polarisation": {"along a": 1.48, "along b": 1.73, "along c": 1.5}, "birefringence_at_long_wavelengths": 0.237, "birefringence_at_589_nm": 0.247, "abbe_number": 59, "onset_of_direct_absorption_at_1_per_μm_eV": 6.25, "onset_above_band_gap_eV": 0.19, "onset_of_direct_absorption_at_10_per_μm_eV": 6.74, "direct_absorption_at_589_nm_per_μm": 0, "efficiency_of_an_ideal_solar_cell_0.5_μm_thick_by_direct_absorption_percent": 0.0}, "ground_state": {"method": "r²SCAN+rVV10", "program": "dft", "energy_above_hull_meV_per_atom": 0, "magnetic_order": "none"}, "notes_on_the_results": {"notes": ["Every transition is moved up by 1.72 eV, which makes the least direct gap 6.12 eV, as in HSE06. The band gap in HSE06 is 6.06 eV, and without phonons nothing is absorbed between the two.", "The transition across r²SCAN+rVV10's least direct gap, at the zone-boundary point k = (0, 1, 0), is forbidden or nearly so: its Kane energy 2|p|²/m is under 0.01 eV. The first transition at that point whose mean Kane energy is 1 eV or more lies 2.38 eV higher.", "Some polarisation reaches 1 per μm at 6.20 eV, and at 6.28 eV all of them do, a spread of 0.08 eV. By axis, it is first reached at 6.26 eV along a, 6.28 eV along b and 6.20 eV along c.", "Up to 13 eV, the mean ε₂, smoothed by 0.1 eV, has 5 peaks, of which the lowest in energy and the most prominent are 0.43 at 7.1 eV, 0.46 at 7.6 eV, 11 at 9.8 eV and 0.54 at 11.5 eV."]}, "run_times": {"this_property": ["HSE06 single point with band energies (10 atoms, 48 k-points, bands at 6 k-points): 8 s on 16 vCPUs (AMD EPYC).", "r²SCAN+rVV10 single point with independent-particle optics (10 atoms, 128 k-points, 71 bands, k·p interpolation between the k-points): 55 s on 4 vCPUs (Intel Xeon).", "r²SCAN+rVV10 single point with independent-particle optics (10 atoms, 128 k-points, 1 k-point for the optics, 23 empty bands): 18 s on 4 vCPUs (Intel Xeon).", "Together these used 7.0 vCPU-minutes."]}}